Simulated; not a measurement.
{"formula": "K2LiInAs2", "space_group": "Cmce", "property": "point defect", "of": {"defect": "Li on In's site"}, "method": {"name": "r²SCAN+rVV10 supercell at one k-point, searched from several starting structures in PBEsol, corrected for its size, and set against HSE06's band edges", "program": "VASP 6.6.1, with our DFT code for the band edges and the permittivity, and pydefect 0.10.1 for the correction", "known_error": "This sort of defect wasn't checked systematically, but donors' levels deeper than 0.1 eV were 0.4 eV from measured ones on average, and anion vacancies' 0.6 eV, and localised holes were up to 0.8 eV too deep; formation energies were 0.5 eV off for Schottky and Frenkel pairs, nearly all in halides, and a like calculation of neutral oxygen vacancies was 0.8 eV off."}, "notes": ["Charges from +2 to −2 were calculated, in a supercell of 48 atoms whose images lie 11.9 Å apart. There, at one mean-value k-point, away from Γ, VASP relaxed 17 defect structures with PBEsol, and then, with r²SCAN+rVV10, the best at each charge that the defect held. A relaxation stops, often at its first step in the second functional, once it is predicted to gain under 4 meV more in the first or 8 meV in the second, and that gain is counted. One that runs out of steps may have up to 50 meV left. The size correction (after Kumagai and Oba) uses a static permittivity of 9.0 to 14.0 by axis.", "Only the nearest neighbours are listed, so longer bonds may be left out.", "The remaining notes are on the crystal's structure and ground state.", "The gap in r²SCAN+rVV10 is typically 20 to 30% too narrow, by our tests."], "caution": "Some of these results are doubtful; see the notes after them.", "values": {"host_band_gap_eV": 1.42, "stable_charges": [0, -1, -2], "further_charges_may_be_stable": true, "transition_levels": [{"charges": "0/-1", "above_valence_band_eV": null, "below_conduction_band_eV": null}, {"charges": "-1/-2", "above_valence_band_eV": 0.53, "below_conduction_band_eV": 0.88}], "formation_energy_with_fermi_level_at_valence_band_top_eV": {"0": null, "-1": 1.23, "-2": 1.76}, "formation_energy_with_fermi_level_in_mid_gap_eV": 0.35, "growth_for_these_energies": {"favours_the_defect": "most", "chemical_potentials_from_elements_at_0_K_eV": {"Li": -0.82, "In": -1.1}, "in_equilibrium_with": ["solid Li₃As from the Materials Project", "solid K₅As₄ from the Materials Project", "solid KLi₂As from the Materials Project"]}, "opposite_growth": {"chemical_potentials_from_elements_at_0_K_eV": {"Li": -1.12, "In": -0.19}, "in_equilibrium_with": ["solid KInAs from Alexandria"], "adds_to_formation_energy_eV": 1.21}, "unpaired_electrons": {"-1": 1, "-2": 0}}, "structure": {"cell": {"a": 12.818, "b": 15.461, "c": 6.367}, "sites": [["K", "8e", 0.25, 0.1766, 0.25], ["K", "8f", 0, 0.1741, 0.7263], ["Li", "8d", 0.3805, 0, 0], ["In", "8d", 0.1319, 0, 0], ["As", "8e", 0.25, 0.3987, 0.25], ["As", "8f", 0, 0.0984, 0.2312]], "relaxed_in": "r²SCAN+rVV10", "starting_structure": "a measured one from the Crystallography Open Database"}, "ground_state": {"method": "r²SCAN+rVV10", "program": "our DFT code", "energy_above_hull_meV_per_atom": 0, "magnetic_order": "none"}, "notes_on_the_results": {"notes": ["Aligned by the mean electrostatic potential, HSE06's valence-band top lies 0.18 eV below r²SCAN+rVV10's, and its conduction-band bottom 0.08 eV above r²SCAN+rVV10's, whose gap is 1.15 eV with the supercell's settings. Unless it is said below, a deep level stays put while those edges move, so its depth changes by that edge's shift.", "The level (0/−1) isn't given: a further hole may well be held like the one before it, but this method can't show how deeply. At the level (−1/−2) the hole is localised on and around one As (one with 1 In, 5 K and 3 Li neighbours), though it is at the point of spreading. Its energy is taken from the orbital that it empties, in the distorted cell with that orbital filled, since r²SCAN would spread it out, and moves with the valence-band top from r²SCAN to HSE06. In our tests holes that spread this far over their neighbours came out 0.2 to 0.3 eV too deep in a cell of the usual size. It isn't known whether the defect can turn positive.", "At a charge of −2, it has 4 As at 2.72 to 2.75 Å, 3 Li at 3.09 to 3.16 Å and 1 In at 3.16 Å, where In had 4 As at 2.70 Å and 3 Li at 3.19 Å. At a charge of −1 the defect has the localised hole. 33% of its orbital is on one As, with 20% on another As, 4.4 Å away. The first As's bond to In, of 2.64 Å, shortens by 0.02 Å, its 3 bonds to Li, of 2.72 Å, lengthen by between 0.09 and 0.19 Å, and its 5 bonds to K, of 3.32 to 3.41 Å, change by between −0.02 and +0.04 Å.", "At a charge of 0 it or the atoms near it can rearrange, but the best such structure that was found misses being stable by 0.32 eV where it comes nearest: it has 4 As at 2.53 to 2.58 Å, 1 In at 2.81 Å and 2 Li at 3.08 Å, where In had 4 As at 2.70 Å and 3 Li at 3.19 Å (of which 1 Li is now 4.27 Å away), and lies 0.5 Å off the site, and 2 As atoms have moved 0.9 Å towards the defect's site, and two As have formed a bond of 2.70 Å.", "The following capture's numbers are only for information, and aren't settled, since the carrier is loosely trapped, and in GaN such a one's emission came out 0.8 eV too low. At a charge of −1 the defect can capture an electron from the conduction-band bottom, which frees 0.88 eV. The atoms then move, by 1.7 amu^½ Å in mass-weighted distance, and give 0.25 eV to phonons, so the emission peaks at 0.63 eV. Of that relaxation, 0.10 eV is the correction for the cell's size, mostly for the ions' polarisation beyond it. The motion and its forces are only those within the cell. By the forces that set off that motion, the phonons' mean energy is 31 meV, and so the Huang–Rhys factor is 8.0. That makes the band 0.21 eV wide at half its height in the cold, and 0.28 eV at 300 K. The two states' parabolas cross 0.40 eV up, which is the classical barrier to capture without light. Any error in HSE06's gap passes into these energies.", "These further numbers aren't settled. By r²SCAN+rVV10's own states, at +1, 0, −1 and −2, without the trapped one, (0/−1) lies 0.00 eV above the valence-band top. A carrier in a wide orbital is counted from its band edge there, and moves with it from r²SCAN to HSE06. The energy of so spread a hole depends on the cell. At its one k-point, the perfect crystal's highest filled level lies 0.39 eV below the valence-band top.", "These numbers aren't settled, and are only for information. With the Fermi level at the valence-band top, the formation energy came out at 1.17 eV or less at a charge of 0. A bound isn't a run's energy, but that of the next charge with a weakly bound carrier added.", "With the Fermi level less than 0.53 eV below the conduction-band bottom its energy is below zero, so it would form until it had pushed the Fermi level back."]}, "run_times": {"this_property": ["Our DFT code, r²SCAN single point (24 atoms, 16 k-points): 22 s on 4 vCPUs (AMD EPYC).", "Our DFT code, r²SCAN single point (24 atoms, 72 k-points): 12 s on 16 vCPUs (AMD EPYC).", "Our DFT code, r²SCAN single point with band energies (24 atoms, 16 k-points, bands at 31 k-points): 12 s on 16 vCPUs (AMD EPYC).", "Our DFT code, r²SCAN single point with band energies, 3 runs (24 atoms, 16 k-points): from 27 s (bands at 9 k-points) to 31 s (bands at 5 k-points) on 4 vCPUs (AMD EPYC), summing to 86 s.", "Our DFT code, HSE06 single point with band energies (24 atoms, 45 k-points, bands at 1 k-point): 5.1 min on 32 vCPUs (AMD EPYC).", "Our DFT code, r²SCAN single point with band energies (24 atoms, 45 k-points, bands at 4 k-points): 12 s on 16 vCPUs (AMD EPYC).", "Our DFT code, r²SCAN DFPT Γ-point phonons, permittivity and Born charges with their ground state (24 atoms, 45 k-points, further k-points of its own for the field's response): 2.9 min on 16 vCPUs (AMD EPYC).", "pydefect, finite-size charge corrections, 21 runs: 2 to 3 s each on 4 vCPUs, summing to 46 s.", "Its runs, timed or not, include those on the perfect crystal, and any on an element, but not those behind its hull of competing phases."]}}